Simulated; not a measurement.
{"formula": "CoO2", "space_group": "P-3m1", "property": "Bader charges", "method": {"name": "r²SCAN+U+rVV10 (U = 2.3 eV on Co), with Bader's analysis of the density", "program": "our DFT code", "known_error": "In our tests on over 100 crystals, our DFT code's and VASP's mean charges of an element differed by 0.01 e in the median, and by about 0.3 e at most, in perchlorates, where our DFT code's match a calculation with all the electrons."}, "notes": ["A Bader charge is not an oxidation state: in a salt it's usually smaller, and in an alloy it also counts how the atoms share the space.", "Our own script averages the atoms' charges, and gives any maximum of the density on a bond between two like atoms of a non-metal or metalloid to those atoms.", "The remaining notes are on the crystal's structure and ground state.", "A real form can lie above another if it is made at high pressure or temperature. DFT can also misrank two forms, as r²SCAN puts rutile above anatase, and hcp Co above bcc.", "In our tests on oxides, the gap in r²SCAN with a U missed measured ones by 0.5 eV on average, and was about as often too wide as too narrow.", "r²SCAN+U+rVV10 can choose the wrong magnetic order, or give one to a crystal that really has none."], "caution": "The crystal's structure or ground state is in some doubt; see the notes after the results.", "values": {"mean_charges_e": {"Co": 1.68, "O": -0.84}, "mean_basin_volumes_Å3": {"Co": 6.7, "O": 11.4}}, "structure": {"cell": {"a": 2.803, "c": 4.345}, "sites": [["Co", "1a", 0, 0, 0], ["O", "2d", "1/3", "2/3", 0.2145]], "relaxed_in": "r²SCAN+U+rVV10 (U = 2.3 eV on Co)", "starting_structure": "a calculated one from the Materials Project"}, "ground_state": {"method": "r²SCAN+U+rVV10", "program": "our DFT code", "energy_above_hull_meV_per_atom": 201, "magnetic_order": "antiferromagnetic", "kind_of_order_is_decided_in_this_method": false}, "notes_on_the_results": {"notes": ["The remaining notes are on the crystal's structure and ground state.", "Another structure of this formula, one from our own calculations in space group Pnnm, lies 86 meV per atom below the crystal.", "The magnetic order is undecided, since the states that were compared may fill their orbitals differently.", "In its magnetic order, a distortion strains the crystal by up to 0.9%, which is averaged out in the structure that is given."]}, "run_times": {"this_property": ["Our DFT code, r²SCAN+U+rVV10 single point with Bader charges (6 atoms, 972 k-points, spin-polarised): 17 s on 16 vCPUs (AMD EPYC)."]}}